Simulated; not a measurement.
{"material": "amorphous SiO₂/largely crystalline HfO₂ with an oxide layer of 75% Ge and 25% Pa", "family": "dipole layers between amorphous silica and largely crystalline hafnia", "design": {"dopant": "Pa", "codopant": "Ge", "share": 75}, "added_cations_1e14_per_cm2": {"Ge": 5.44, "Pa": 1.81}, "method": "Learned potentials made this structure. NEP89 quenched the two films, and PET-MAD relaxed them, and then, with every mass set to 25 u, melted the middle of the stack at 5000 K, held it at 3200 K for 4.5 ps, cooled it to 1400 K in 9 ps and then to 100 K, and relaxed it. r²SCAN at 500 eV (PAW, Γ point, dipole correction) then relaxed it for up to 12 steps, towards 0.12 eV/Å. Atoms tagged 0 stayed where the potentials put them, and those tagged 2 moved as one body. The undoped stacks' and crystalline oxides' values were calculated beforehand in the DFT code, with the same PAW files. A threshold shift is the vacuum step of a blank, which is the same stack with a layer of HfO₂, less this stack's.", "check_against_measurements": "This method missed its check: for six elements, differences between mean shifts were 0.32 V off, where 0.25 was allowed and predicting no change gives 0.44. That supports a large change's direction, and not its size. The other quantities are unchecked. No measured shift was compared for Ge. No measured shift was compared for Pa.", "limits": "There is no silicon channel, gate metal or fixed charge, and the layer was put at the interface by hand. The potentials have no explicit long-range electrostatics. PET-MAD's energies favour large dipoles more than r²SCAN's do, so it probably exaggerates differences between layers. The slab's free faces can set its gap. The melt's height is fixed by an assumed volume for each oxide, which the added thickness mostly repeats.", "note": "This is one small glass. Its step scatters from glass to glass by 0.6 to 1.2 V, depending on the layer, so only the mean of many is a prediction. A state's shares are as the DFT code divides it among the atoms, and another division would give other shares.", "zero_of_the_shifts": "The blank only adds HfO₂ to HfO₂, which should shift nothing, yet its vacuum step lies 0.26 ± 0.05 V from that of the stack with no layer, for an unknown cause. So the zero of these shifts is unsure by about that much, and those from the blank were mostly more negative than the measured ones. This layer's mean shift is negative from the blank and positive from the stack with no layer, so the calculation doesn't show which way it moves a threshold.", "threshold_shift_of_all_cells_V": {"mean": -0.126, "standard_error": 0.066, "cells": 125, "mean_from_the_stack_with_no_layer": 0.135}, "r2SCAN": {"vacuum_step_hafnia_less_silica_eV": -1.395, "slab_gap_eV": 2.99, "highest_filled_state_shares": {"O": 0.94, "Si": 0.0, "Hf": 0.04, "Ge": 0.01, "Pa": 0.0}, "lowest_empty_state_shares": {"O": 0.1, "Si": 0.0, "Hf": 0.0, "Ge": 0.0, "Pa": 0.89}, "threshold_shift_V": -0.106, "largest_force_left_eV_per_angstrom": 0.084, "dopants": {"Ge": {"effective_coordination_number": 4.01, "oxygen_bond_angstrom": 1.758, "share_of_its_oxygens_on_Si": 0.28, "share_of_its_oxygens_on_Hf": 0.72}, "Pa": {"effective_coordination_number": 5.38, "oxygen_bond_angstrom": 2.166, "share_of_its_oxygens_on_Si": 0.45, "share_of_its_oxygens_on_Hf": 0.45}}, "Si_O_Si_bridges": 39, "oxygens_on_one_Si": 18, "O_O_bonds": 0}, "structure_from_the_learned_potentials": {"cell_angstrom": [10.5, 10.5, 29.0], "elements": "O Si O O O O Si O O O Si O O O Si O O Si O Si O Si O O O Si O Si Si O Si Si O O O O Si O O O O O Si O O O O O Si Si Si Si O O O O O O O O Si O O Si Si Si O O Si O Si O O Hf O Hf Hf Hf Hf O Hf O Hf Hf O O Hf O Hf O Hf O Hf O O Hf O O O Hf O Hf O O O O O O O O O O Hf O O O O O O O O O O O Hf Hf Hf O Hf O O Hf O O O O Hf O Hf O Hf O O O O O Ge Ge O O Ge O O Pa O O O O O O Ge Ge O O Ge O O Pa O", "tags": "0101000010011010010001010111010000100011110111101101010110111110100100111122112212211212121122221111122122211221212221111222122111121211122221211111111111111111111111111", "positions_angstrom": [[2.121, 7.28, 5.065], [6.682, 8.51, 9.732], [10.264, 1.556, 7.8], [6.076, 3.662, 13.125], [2.691, 8.242, 7.554], [8.355, 8.876, 6.619], [4.831, 10.38, 5.948], [0.05, 10.174, 5.839], [6.958, 3.967, 17.855], [6.27, 8.581, 8.187], [0.687, 0.964, 6.576], [3.225, 8.707, 10.566], [1.238, 2.473, 9.89], [10.127, 7.461, 5.436], [2.613, 7.211, 10.738], [0.096, 8.623, 7.852], [5.405, 4.219, 6.215], [5.187, 5.8, 9.993], [1.073, 3.748, 7.405], [0.381, 2.865, 8.559], [3.674, 9.359, 5.37], [9.236, 1.015, 13.072], [3.021, 3.514, 5.542], [8.294, 8.432, 9.946], [0.8, 4.905, 5.081], [7.251, 6.395, 15.266], [4.756, 7.878, 13.253], [5.841, 9.766, 16.75], [0.868, 6.426, 5.648], [6.211, 1.809, 11.337], [1.425, 3.586, 5.829], [3.498, 0.993, 8.171], [4.831, 1.484, 5.474], [4.603, 10.494, 7.541], [6.211, 9.849, 10.517], [6.742, 6.724, 6.458], [9.913, 8.779, 6.389], [4.023, 2.496, 7.773], [3.536, 0.723, 9.758], [2.358, 2.533, 12.334], [9.866, 0.012, 14.173], [10.435, 4.492, 11.769], [6.857, 8.356, 6.701], [5.698, 4.439, 10.683], [1.555, 8.674, 14.082], [9.688, 3.812, 9.213], [5.973, 7.17, 10.322], [1.055, 6.288, 7.267], [6.484, 3.388, 11.612], [9.298, 4.508, 10.621], [1.317, 7.613, 8.157], [8.754, 7.519, 11.215], [0.813, 2.128, 5.426], [10.116, 7.993, 11.952], [2.126, 0.716, 7.319], [3.693, 10.454, 12.446], [1.502, 0.233, 11.178], [6.137, 9.443, 5.705], [8.376, 0.354, 11.866], [1.371, 7.183, 9.694], [3.05, 10.256, 10.978], [10.376, 1.884, 12.274], [7.242, 0.038, 16.515], [5.452, 5.758, 6.828], [6.753, 0.324, 11.699], [3.242, 7.932, 6.037], [4.287, 6.706, 6.221], [3.646, 6.051, 10.356], [4.372, 2.923, 6.23], [5.309, 5.519, 8.435], [1.229, 1.821, 11.392], [8.813, 6.04, 10.526], [7.75, 9.638, 20.328], [5.144, 4.051, 14.748], [2.599, 3.389, 21.914], [4.349, 4.803, 22.4], [8.053, 5.695, 18.281], [2.943, 1.465, 16.926], [4.348, 10.05, 22.413], [6.103, 5.915, 22.12], [6.154, 7.963, 19.794], [9.598, 3.385, 21.918], [0.848, 4.8, 22.4], [0.548, 4.016, 16.747], [0.908, 4.545, 20.303], [2.598, 0.663, 22.117], [9.755, 3.375, 19.843], [4.348, 8.676, 23.885], [9.506, 8.82, 19.802], [7.845, 3.428, 23.873], [2.712, 8.645, 19.575], [3.462, 4.703, 13.835], [9.6, 2.134, 23.502], [2.598, 8.637, 21.93], [4.345, 3.431, 23.871], [0.85, 10.048, 22.413], [9.058, 2.131, 18.446], [6.434, 1.864, 19.316], [0.245, 8.325, 16.428], [3.579, 9.3, 14.035], [2.352, 10.444, 18.36], [7.851, 4.801, 22.403], [0.848, 6.235, 23.931], [2.87, 7.92, 17.694], [4.349, 0.992, 23.93], [6.096, 3.39, 21.916], [6.096, 8.638, 21.93], [0.946, 3.417, 14.73], [8.472, 2.186, 13.89], [0.849, 0.991, 23.932], [0.852, 3.429, 23.871], [7.975, 4.396, 20.28], [2.599, 7.382, 23.509], [4.482, 10.048, 20.187], [7.854, 6.234, 23.934], [9.598, 0.658, 22.122], [6.101, 0.663, 22.12], [6.104, 2.576, 15.764], [9.85, 10.09, 18.265], [9.842, 4.686, 18.304], [5.829, 5.68, 15.585], [9.6, 5.913, 22.116], [9.597, 8.634, 21.929], [4.349, 6.236, 23.929], [6.071, 3.922, 19.689], [7.847, 10.048, 22.415], [6.099, 2.139, 23.501], [2.541, 0.076, 15.429], [2.524, 3.461, 19.789], [4.843, 0.468, 17.445], [2.134, 6.892, 12.228], [2.6, 2.139, 23.499], [4.243, 7.55, 20.075], [2.598, 5.915, 22.115], [6.214, 5.969, 19.186], [9.189, 3.691, 15.924], [0.61, 10.028, 15.601], [7.849, 0.989, 23.935], [9.6, 7.381, 23.509], [0.849, 8.676, 23.885], [6.101, 7.384, 23.511], [0.786, 7.583, 19.149], [7.844, 8.675, 23.887], [3.511, 2.567, 15.228], [6.011, 8.732, 17.977], [4.208, 4.48, 20.241], [6.411, 8.406, 13.363], [5.039, 0.857, 19.201], [3.801, 2.08, 19.012], [2.195, 3.342, 17.709], [1.263, 7.329, 17.433], [0.876, 2.022, 19.751], [7.871, 5.504, 14.049], [9.475, 4.193, 13.728], [8.085, 3.675, 11.383], [4.957, 9.413, 15.468], [7.564, 7.664, 12.295], [8.316, 7.292, 19.431], [6.316, 10.158, 13.128], [7.118, 7.964, 14.886], [0.72, 0.538, 18.776], [2.493, 3.297, 13.899], [0.816, 1.289, 16.902], [8.244, 6.408, 16.518], [0.743, 7.371, 13.148], [0.861, 9.879, 20.322], [0.079, 6.06, 14.046], [7.718, 2.117, 16.835], [1.269, 5.776, 16.679]]}, "structure_after_r2SCAN": {"cell_angstrom": [10.5, 10.5, 29.0], "elements": "O Si O O O O Si O O O Si O O O Si O O Si O Si O Si O O O Si O Si Si O Si Si O O O O Si O O O O O Si O O O O O Si Si Si Si O O O O O O O O Si O O Si Si Si O O Si O Si O O Hf O Hf Hf Hf Hf O Hf O Hf Hf O O Hf O Hf O Hf O Hf O O Hf O O O Hf O Hf O O O O O O O O O O Hf O O O O O O O O O O O Hf Hf Hf O Hf O O Hf O O O O Hf O Hf O Hf O O O O O Ge Ge O O Ge O O Pa O O O O O O Ge Ge O O Ge O O Pa O", "tags": "0101000010011010010001010111010000100011110111101101010110111110100100111122112212211212121122221111122122211221212221111222122111121211122221211111111111111111111111111", "positions_angstrom": [[2.121, 7.28, 5.065], [6.701, 8.529, 9.724], [10.264, 1.556, 7.8], [6.066, 3.687, 13.144], [2.691, 8.242, 7.554], [8.355, 8.876, 6.619], [4.831, 10.38, 5.948], [0.05, 10.174, 5.839], [7.01, 3.936, 17.879], [6.27, 8.581, 8.187], [0.687, 0.964, 6.576], [3.174, 8.72, 10.614], [1.262, 2.496, 9.884], [10.127, 7.461, 5.436], [2.614, 7.202, 10.732], [0.096, 8.623, 7.852], [5.405, 4.219, 6.215], [5.211, 5.824, 9.989], [1.073, 3.748, 7.405], [0.381, 2.865, 8.559], [3.674, 9.359, 5.37], [9.269, 1.036, 13.016], [3.021, 3.514, 5.542], [8.318, 8.472, 9.916], [0.8, 4.905, 5.081], [7.305, 6.422, 15.285], [4.862, 7.875, 13.178], [5.864, 9.724, 16.752], [0.868, 6.426, 5.648], [6.258, 1.847, 11.34], [1.425, 3.586, 5.829], [3.498, 0.993, 8.171], [4.831, 1.484, 5.474], [4.603, 10.494, 7.541], [6.235, 9.874, 10.505], [6.742, 6.724, 6.458], [9.913, 8.779, 6.389], [4.023, 2.496, 7.773], [3.53, 0.716, 9.757], [2.392, 2.598, 12.343], [9.938, -0.003, 14.048], [10.45, 4.54, 11.757], [6.857, 8.356, 6.701], [5.724, 4.466, 10.689], [1.632, 8.625, 14.022], [9.672, 3.783, 9.225], [6.009, 7.186, 10.321], [1.055, 6.288, 7.267], [6.498, 3.428, 11.635], [9.32, 4.541, 10.608], [1.317, 7.613, 8.157], [8.816, 7.543, 11.153], [0.813, 2.128, 5.426], [10.186, 8.008, 11.882], [2.126, 0.716, 7.319], [3.765, 10.46, 12.444], [1.525, 0.292, 11.249], [6.137, 9.443, 5.705], [8.429, 0.407, 11.78], [1.376, 7.171, 9.687], [3.057, 10.279, 11.004], [10.391, 1.984, 12.271], [7.228, 0.069, 16.526], [5.452, 5.758, 6.828], [6.8, 0.353, 11.67], [3.242, 7.932, 6.037], [4.287, 6.706, 6.221], [3.671, 6.076, 10.334], [4.372, 2.923, 6.23], [5.309, 5.519, 8.435], [1.262, 1.888, 11.4], [8.867, 6.075, 10.434], [7.782, 9.542, 20.376], [5.162, 4.112, 14.778], [2.654, 3.266, 21.952], [4.404, 4.68, 22.438], [8.102, 5.651, 18.294], [2.934, 1.425, 16.91], [4.404, 9.927, 22.451], [6.158, 5.792, 22.158], [6.213, 7.915, 19.816], [9.653, 3.262, 21.956], [0.904, 4.677, 22.438], [0.548, 4.056, 16.744], [0.94, 4.442, 20.338], [2.654, 0.54, 22.155], [9.793, 3.297, 19.854], [4.403, 8.553, 23.923], [9.552, 8.734, 19.856], [7.9, 3.305, 23.911], [2.774, 8.562, 19.607], [3.482, 4.764, 13.879], [9.655, 2.011, 23.54], [2.653, 8.514, 21.968], [4.4, 3.308, 23.909], [0.905, 9.926, 22.451], [9.094, 2.144, 18.373], [6.384, 1.836, 19.269], [0.371, 8.432, 16.472], [3.667, 9.253, 14.001], [2.364, 10.313, 18.325], [7.906, 4.678, 22.441], [0.903, 6.112, 23.969], [2.962, 7.767, 17.762], [4.404, 0.869, 23.968], [6.151, 3.268, 21.954], [6.151, 8.515, 21.968], [0.954, 3.472, 14.708], [8.487, 2.159, 13.886], [0.904, 0.868, 23.97], [0.907, 3.306, 23.909], [8.038, 4.321, 20.316], [2.654, 7.259, 23.547], [4.522, 9.994, 20.196], [7.909, 6.112, 23.972], [9.654, 0.535, 22.16], [6.156, 0.54, 22.158], [6.102, 2.636, 15.801], [9.794, 10.081, 18.412], [9.896, 4.656, 18.334], [5.86, 5.748, 15.6], [9.655, 5.79, 22.154], [9.652, 8.511, 21.966], [4.404, 6.113, 23.967], [6.135, 3.879, 19.72], [7.902, 9.925, 22.453], [6.154, 2.016, 23.538], [2.645, 0.067, 15.353], [2.549, 3.373, 19.801], [4.822, 0.397, 17.42], [2.145, 6.804, 12.206], [2.655, 2.016, 23.537], [4.313, 7.491, 20.123], [2.653, 5.792, 22.153], [6.262, 5.909, 19.224], [9.209, 3.698, 15.881], [0.72, 10.021, 15.462], [7.904, 0.866, 23.973], [9.656, 7.258, 23.547], [0.904, 8.553, 23.923], [6.156, 7.261, 23.549], [0.794, 7.528, 19.13], [7.899, 8.552, 23.925], [3.503, 2.608, 15.254], [6.055, 8.698, 17.987], [4.254, 4.338, 20.27], [6.51, 8.404, 13.322], [5.019, 0.793, 19.166], [3.72, 1.953, 18.968], [2.139, 3.314, 17.72], [1.318, 7.33, 17.432], [0.896, 1.922, 19.746], [7.913, 5.466, 14.11], [9.484, 4.176, 13.686], [8.105, 3.764, 11.449], [5.026, 9.318, 15.454], [7.654, 7.632, 12.267], [8.353, 7.218, 19.472], [6.426, 10.163, 13.108], [7.232, 7.976, 14.843], [0.759, 0.415, 18.795], [2.519, 3.347, 13.918], [0.855, 1.154, 16.848], [8.272, 6.449, 16.561], [0.766, 7.34, 13.101], [0.945, 9.773, 20.361], [0.026, 6.079, 14.005], [7.757, 2.138, 16.791], [1.246, 5.814, 16.605]]}, "run_times": ["melt and quench of 2 cells with the learned potential PET-MAD, 64 runs (169 atoms): 3,075 to 6,263 s each on 4 vCPUs (AMD EPYC, Intel Xeon).", "r²SCAN relaxation, 128 runs (169 atoms): 196 to 2,552 s each on 16 vCPUs (AMD EPYC, Intel Xeon).", "HSE06 single point, 4 runs (169 atoms): 433 to 587 s each on 16 vCPUs (AMD EPYC)."]}